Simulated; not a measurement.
{"formula": "Ti6InSb", "space_group": "Amm2", "property": "magnetic moments under pressure", "method": {"name": "r²SCAN, from cells of slightly less and more volume with the shape and atoms relaxed, at 0 K", "program": "dft", "known_error": "In our tests of r²SCAN on three strongly magnetic metals, the net moment's fall with pressure was within 12% of the measured one in two of them, but three times too small in YFe₂, and in 29 crystals whose d ln m/d ln V was 1 or more, another meta-GGA found no magnetic order in half, and typically differed by a factor of two in the rest."}, "notes": ["The values leave out spin–orbit coupling.", "The remaining notes are on the crystal's structure and ground state.", "r²SCAN can give a metal moments that are too large, or that the real one lacks, and can choose the wrong order."], "caution": "The crystal's structure or ground state is in some doubt; see the notes after the results.", "structure": {"cell": {"a": 4.734, "b": 6.137, "c": 9.894}, "sites": [["Ti", "2a", 0, 0, 0], ["Ti", "2b", 0.5, 0, 0.2786], ["Ti", "4d", 0, 0.24, 0.7331], ["Ti", "4e", 0.5, 0.2577, 0.0492], ["In", "2a", 0, 0, 0.473], ["Sb", "2b", 0.5, 0, 0.8069]], "relaxed_in": "r²SCAN", "starting_structure": "a calculated one from the Alexandria database"}, "values": {"log_moment_slope_with_log_volume": 1.94, "hydrostatic_bulk_modulus_GPa": 114}, "ground_state": {"method": "r²SCAN", "program": "dft", "energy_above_hull_meV_per_atom": 4, "magnetic_order": "antiferromagnetic"}, "notes_on_the_results": {"notes": ["With 2% less and more volume (steps of 0.02 in ln V), and the shape and atoms relaxed, in the same magnetic order, the pressure changes by +2.38 and −2.18 GPa, which is a bulk modulus of 114 GPa. Each 1% of volume changes a by 0.30%, b by 0.37% and c by 0.34%.", "The integral of the spin density's size, which is 0.49 μB per atom, changes by −3.79% when squeezed and by +3.97% when stretched, so d ln m/d ln V is 1.94.", "The remaining notes are on the crystal's structure and ground state.", "Against the structure on which the magnetic orders were first compared, the lowest one's relaxation strains the crystal by up to 1.9% and shifts atoms by up to 0.08 Å."]}, "run_times": {"this_property": ["r²SCAN relaxation in a fixed cell, 6 runs (16 atoms, 320 k-points, spin-polarised): from 2.6 min (2 steps) to 9.3 min (4 steps) on 16 vCPUs (Intel Xeon), summing to 30 min."]}}